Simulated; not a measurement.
{"formula": "Fe3Si", "space_group": "Fm-3m", "property": "relaxed structure and ground state", "method": {"name": "vdW-DF2", "program": "VASP 6.6.1", "in_general": "The crystal is relaxed with density functional theory in VASP, a plane-wave PAW code, using vdW-DF2, a nonlocal van der Waals functional, with spin. DFT starts from a learned potential's guess (PET-MAD or PET-OMat) where that lies near the starting structure, and from the starting structure too where the guess goes far. A few collinear magnetic orders are tried wherever a moment survives, and the relaxation keeps the starting symmetry unless such an order lowers it. All this is at 0 K, for perfectly ordered crystals, without zero-point energy, spin–orbit coupling or a Hubbard U. VASP gives the energies, forces and stresses, and our own optimiser moves the atoms and the cell, with the stress corrected for the finite cutoff.", "caveats": ["This functional's exchange is a GGA's, which makes a magnetic insulator's gap far too narrow, or closes it. In our test rev-vdW-DF2 gave NiCl₂ 1.0 eV, where HSE06 gave 4.2."]}, "notes": ["This functional's exchange is a GGA's, which makes a magnetic insulator's gap far too narrow, or closes it. In our test rev-vdW-DF2 gave NiCl₂ 1.0 eV, where HSE06 gave 4.2."], "values": {"volume_Å3_per_atom": 11.63, "density_g_per_cm3": 6.98, "formation_energy_eV_per_atom": -0.11, "band_gap_eV": 0.0, "magnetic_order": "ferromagnetic", "net_spin_moment_μB_per_formula_unit": 5.04, "largest_atomic_spin_moment_μB": 2.52}, "structure": {"cell": {"a": 5.71}, "sites": [["Fe", "4a", 0, 0, 0], ["Fe", "8c", 0.25, 0.25, 0.25], ["Si", "4b", 0.5, 0.5, 0.5]], "relaxed_in": "vdW-DF2", "starting_structure": "a measured one from the Crystallography Open Database", "before_relaxation": {"space_group": "Fm-3m", "cell": {"a": 5.662}, "sites": [["Fe", "4a", 0, 0, 0], ["Fe", "8c", 0.25, 0.25, 0.25], ["Si", "4b", 0.5, 0.5, 0.5]]}}, "measured": ["Measured at an unlisted temperature: a = 5.662 Å (Buschow et al., Journal of Magnetism and Magnetic Materials, 1983; COD 9015475). The relaxed volume is 2.6% larger."], "notes_on_the_results": {"notes": ["Relaxed Fe₃Si: space group Fm-3m, 4 atoms in the primitive cell, 11.63 Å³ per atom, 6.98 g/cm³", "Neighbours: Fe1 has 8 Fe at 2.47 Å and 6 Si at 2.85 Å. Fe2 has 10 Fe (4 at 2.47 and 6 at 2.85 Å) and 4 Si at 2.47 Å. Si has 14 Fe (8 at 2.47 and 6 at 2.85 Å).", "Formation energy: −0.110 eV per atom, from ferromagnetic bcc Fe (space group Im-3m) and Si (space group Fd-3m).", "Magnetism: ferromagnetic, with a net moment of 5.04 μB per formula unit (μ₀M = 1.261 T). The moments within atomic spheres, whose radii are about 0.4 of each atom's shortest bond and so grow with it, are Fe1 2.52, Fe2 1.36, Si −0.06 μB.", "This is the lowest state found from 14 collinear starts. On the structure relaxed from parallel spins, rougher runs with fewer k-points give the states these energies in meV per Fe, by the share of pairs that are opposed: parallel, 0; 1/4 of Fe1–Fe2 at 2.47 Å, half of Fe2–Fe2 at 2.86 Å and half of Fe1–Fe1 at 4.04 Å, +45; 1/4 of Fe1–Fe2 at 2.47 Å, 1/3 of Fe2–Fe2 at 2.86 Å and half of Fe1–Fe1 at 4.04 Å, +57. With each relaxed and with the full k-points, the best other state lies 43 meV per Fe higher. The list leaves out further states, from +107 up.", "Band gap (vdW-DF2): none, so it is a metal. The density of states at the Fermi level, averaged over about 0.1 eV, is 0.69 per eV per atom. Its spin polarisation is 28%, in favour of the minority spin."]}, "run_times": {"this_calculation": ["VASP, vdW-DF2 single point, 16 runs: from 19 s to 10 min (both of those: 4 atoms, 432 k-points, spin-polarised, light settings) on 16 vCPUs, summing to 43 min.", "VASP, vdW-DF2 single point, 2 runs (16 atoms, spin-polarised): 5.3 min (128 k-points, light settings) and 10 min (240 k-points) on 32 vCPUs.", "The learned potential PET-OMat, finite-difference Hessian to precondition DFT's relaxation, 4 runs: from 8 s (4 atoms) to 10 s (16 atoms) on 4 vCPUs (AMD EPYC), summing to 35 s.", "VASP, vdW-DF2 relaxation, 3 runs (spin-polarised): from 88 s (4 atoms, 432 k-points, 3 steps) to 5.4 min (8 atoms, 242 k-points, 4 steps) on 16 vCPUs, summing to 11 min.", "VASP, vdW-DF2 relaxation (16 atoms, 108 k-points, spin-polarised, 5 steps): 17 min on 32 vCPUs (Intel Xeon).", "VASP, vdW-DF2 single point with band energies (4 atoms, 13×13×13 k-mesh, bands at 96 k-points, spin-polarised): 75 s on 16 vCPUs (Intel Xeon).", "Together these used 32 vCPU-hours."]}}